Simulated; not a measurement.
{"formula": "CaSiO3", "space_group": "P-1", "property": "point defect", "of": {"defect": "Li on Ca's site", "site": ["Ca", "2i", 0.0289, 0.2509, 0.0054]}, "method": {"name": "DD-RSH-CAM supercell at one k-point, with the atoms held where r²SCAN left them after a search in PBEsol, and corrected for its size", "program": "VASP 6.6.1, with our DFT code for the band gap and the permittivities, and pydefect 0.10.1 for the correction", "known_error": "Four deep acceptors' levels were 0.4 to 1.2 eV deeper than measured."}, "notes": ["Only the nearest neighbours are listed, so longer bonds may be left out.", "In our tests on nine oxides of Zn, Cd or main-group metals, DD-RSH-CAM's gap was always wider than the measured one, by 0.7 eV on average. So this gap may be too wide, and levels may lie nearer one edge or both than is given.", "The remaining notes are on the crystal's structure and ground state.", "The gap in r²SCAN is typically 20 to 30% too narrow, by our tests."], "caution": "Some of these results are doubtful; see the notes after them.", "values": {"host_band_gap_eV": 9.05, "stable_charges": [0, -1], "further_charges_may_be_stable": true, "transition_levels": [{"charges": "0/-1", "above_valence_band_eV": 2.83, "below_conduction_band_eV": 6.22}]}, "structure": {"cell": {"a": 7.075, "b": 7.32, "c": 7.925, "alpha": 103.42, "beta": 95.33, "gamma": 90.05}, "sites": [["Ca", "2i", 0.0289, 0.2509, 0.0054], ["Ca", "2i", 0.2602, 0.9235, 0.6996], ["Ca", "2i", 0.2633, 0.4293, 0.7039], ["Si", "2i", 0.2302, 0.5462, 0.3152], ["Si", "2i", 0.2308, 0.1119, 0.3149], ["Si", "2i", 0.4434, 0.7763, 0.103], ["O", "2i", 0.0346, 0.5634, 0.1983], ["O", "2i", 0.0357, 0.036, 0.1963], ["O", "2i", 0.2348, 0.1266, 0.5183], ["O", "2i", 0.2358, 0.6328, 0.5199], ["O", "2i", 0.2724, 0.3208, 0.2801], ["O", "2i", 0.2998, 0.731, 0.9288], ["O", "2i", 0.3298, 0.2267, 0.9021], ["O", "2i", 0.4063, 0.6293, 0.2296], ["O", "2i", 0.4075, 0.9877, 0.2273]], "relaxed_in": "r²SCAN", "starting_structure": "a measured one from the Crystallography Open Database"}, "ground_state": {"method": "r²SCAN", "program": "our DFT code", "energy_above_hull_meV_per_atom": 0, "magnetic_order": "none"}, "notes_on_the_results": {"notes": ["Charges from +1 to −1 were calculated, in a supercell of 60 atoms whose images lie 9.5 Å apart. There, at one mean-value k-point, away from Γ, VASP relaxed ten defect structures with PBEsol, and then, with r²SCAN, the best at each charge that the defect held. A relaxation stops, often at its first step in the second functional, once it is predicted to gain under 4 meV more in the first or 8 meV in the second, and that gain is counted. One that runs out of steps may have up to 50 meV left. The size correction (after Kumagai and Oba) uses a static permittivity of 6.8 to 7.3 by axis. Of three sites it is on the one that is lowest at a charge of −1, by 0.03 and 0.05 eV in PBEsol. Its other charges were started only there, and on another site its levels may differ.", "VASP then ran DD-RSH-CAM on three of the defect's structures and on the perfect cell, with the atoms held. Those are the states that were stable in r²SCAN or might become so, and the hybrid hasn't tested any other charge. The valence-band top is the perfect cell's highest level, moved by r²SCAN's step from its k-point to the true top, and the gap of 9.1 eV is DD-RSH-CAM's by our DFT code. DD-RSH-CAM's share of exact exchange falls from 100% at short range to 37% at long range, which is the inverse of the crystal's electronic permittivity, and is half way between at 0.3 Å.", "As the Fermi level rises through the gap, the defect's charge goes from 0 to −1. (0/−1) lies 2.83 eV above the valence-band top and 6.22 eV below the conduction-band bottom. No positive state was found to be stable in the gap (but no starting structure put a second hole into the first one's distortion).", "Counting from the valence-band top, the study from r²SCAN's energies, in HSE06's gap of 6.7 eV, has (0/−1) at 2.02 eV. That puts (0/−1) 4.64 eV below HSE06's conduction-band bottom. That study's energy at a charge of 0 isn't plain r²SCAN's, whose self-interaction tends to spread a carrier. The trapped hole's energy is taken from its orbital, as calculated in the same structure without that carrier.", "At a charge of −1, it has 5 O at 2.06 to 2.58 Å, where Ca had 7 O at 2.34 to 2.60 Å (of which 2 O are now 2.74 to 3.09 Å away), and lies 0.3 Å off the site. At a charge of 0, with one unpaired electron and 79% of the atoms' spin on one O, it has 3 O at 1.99 to 2.19 Å, where Ca had 7 O at 2.34 to 2.60 Å (of which 4 O are now 2.66 to 3.24 Å away), and lies 0.5 Å off the site.", "At a charge of 0, DD-RSH-CAM leaves a force of 2.1 eV/Å, net of any in the perfect cell, on an atom, so that state might gain up to some tenths of an eV by relaxing. With self-interaction taken out, the study in r²SCAN traps a hole 2.02 eV from the valence-band top, at a charge of 0. Methods can differ by half an eV or more on such a carrier, even on one structure."]}, "run_times": {"this_property": ["Our DFT code, r²SCAN DFPT permittivity and Born charges with their ground state (30 atoms, 24 k-points, further k-points of its own for the field's response): 25 s on 16 vCPUs (AMD EPYC).", "Our DFT code, RPA@r²SCAN dielectric matrix at one q-point with its ground state (30 atoms, 2 k-points, 1,658 empty bands, 150 eV screening cutoff): 55 s on 16 vCPUs (AMD EPYC).", "Our DFT code, DD-RSH-CAM single point (30 atoms, 18 k-points): 3.3 min on 16 vCPUs (AMD EPYC).", "Our DFT code, DD-RSH-CAM's screened stand-in single point with band energies (30 atoms, 18 k-points, bands at 1 k-point): 3.1 min on 16 vCPUs (AMD EPYC).", "Our DFT code, r²SCAN single point (30 atoms, 24 k-points): 17 s on 4 vCPUs (AMD EPYC).", "Our DFT code, HSE06 single point with band energies (30 atoms, 18 k-points, bands at 1 k-point): 2.3 min on 16 vCPUs (AMD EPYC).", "Our DFT code, r²SCAN single point with band energies (30 atoms, 48 k-points, bands at 4 k-points): 10 s on 16 vCPUs (AMD EPYC).", "Our DFT code, r²SCAN DFPT Γ-point phonons, permittivity and Born charges with their ground state (30 atoms, 24 k-points, further k-points of its own for the field's response): 79 s on 16 vCPUs (Intel Xeon).", "pydefect, finite-size charge corrections, 17 runs: 2 to 5 s each on 4 vCPUs, summing to 37 s.", "Its runs, timed or not, include those on the perfect crystal, and the semilocal search for the defect's structures."]}}